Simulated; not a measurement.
{"formula": "Ti4CrC5", "space_group": "R-3m", "property": "orbital make-up of the electronic states", "method": {"name": "r²SCAN, with Löwdin's projections of the states", "program": "our DFT code", "known_error": "In our tests on 61 crystals, our DFT code and VASP agreed within 0.05 eV on a centre and 1 point on a share nine times in ten, but another choice of orbitals often changes a share by 10 to 60% of itself, and typically moves a centre by 0.1 eV, or by 0.3 for an early metal's d and 0.7 for a metal's p."}, "notes": ["Our DFT code projects the states on free atoms' orbitals, made orthogonal by Löwdin's method, and our own script averages over energy, so counts and shares are approximate.", "A shell's centre is the mean energy of the middle 80% of its filled states, over all its element's atoms, and its marks are the means around their 10% and 90% points. Its count includes its share of the bonds, so a formally empty shell has one too.", "Energies are from the Fermi level, and states are counted down to −17 eV. A shell may have gaps between its marks, so its centre is a mean and needn't be a level. Weight in a distant band can pull a mark far out, and the centre too.", "Densities of states are of both spins, and are converged to about 5%, except beside narrow peaks and in dips. Those at the Fermi level are averaged over about 0.1 eV, so beside a steep edge they take in its tail.", "The rest of the states lies in shells that aren't named, such as most elements' outer s, or in no orbital, as between the atoms. Most metals' empty p shells aren't projected on, so their neighbours' counts and shares take in part of that weight.", "The remaining notes are on the crystal's structure and ground state.", "r²SCAN puts the magnetic metals Cr, Fe and Co too low in energy beside many of their compounds, so one that has been made can seem unstable, most of all where that element is among its competing phases.", "r²SCAN can give a metal moments that are too large, or that the real one lacks, and can choose the wrong order."], "caution": "The crystal's structure or ground state is in some doubt; see the notes after the results.", "values": {"filled_shells": {"Ti 3d": {"electrons_per_atom": 2.7, "centre_eV": null, "lower_mark_eV": null, "upper_mark_eV": -1.5}, "Cr 3d": {"electrons_per_atom": 4.9, "centre_eV": -3.01, "lower_mark_eV": null, "upper_mark_eV": -0.5}, "C 2p": {"electrons_per_atom": 3.3, "centre_eV": -3.42, "lower_mark_eV": -5.3, "upper_mark_eV": -1.5}}, "states_at_the_fermi_level_per_eV_per_atom": 0.28, "mean_states_per_eV_per_atom_in_ranges_from_the_fermi_level": {"−1.5 to 0 eV": 0.26, "−0.3 to 0 eV": 0.23, "0 to 0.3 eV": 0.34, "0 to 1.5 eV": 0.33}, "shares_at_the_fermi_level_percent": {"C 2p": 34, "Ti 3d": 34, "Cr 3d": 30, "the rest": 3}, "states_at_the_fermi_level_per_eV_per_atom_of_its_element": {"Ti 3d": 0.23, "Cr 3d": 0.82, "C 2p": 0.19}}, "structure": {"cell": {"a": 3.04, "c": 36.906}, "sites": [["Ti", "6c", 0, 0, 0.2005], ["Ti", "6c", 0, 0, 0.3983], ["Cr", "3a", 0, 0, 0], ["C", "3b", 0, 0, 0.5], ["C", "6c", 0, 0, 0.0985], ["C", "6c", 0, 0, 0.3027]], "relaxed_in": "r²SCAN", "starting_structure": "a calculated one from the Materials Project"}, "ground_state": {"method": "r²SCAN", "program": "our DFT code", "energy_above_hull_meV_per_atom": 30, "magnetic_order": "antiferromagnetic", "kind_of_order_is_decided_in_this_method": false}, "notes_on_the_results": {"notes": ["Part of Ti 3d lies far down, among the s bands, which pull its lower mark down to −8.7 eV, and can pull its centre too, which comes out at −3.41 eV, so neither is given as a value.", "Part of Cr 3d lies far down, among the s bands, which pull its lower mark down to −7.3 eV, so that isn't given as a value.", "Within 1.5 eV of the Fermi level the density of states, per eV and atom and averaged over about 0.1 eV, is highest (0.47) at the upper end of that range. Within 1.5 eV of the Fermi level it is lowest (0.14) at −0.55 eV.", "The remaining notes are on the crystal's structure and ground state.", "The magnetic order is undecided, since the lowest states are too close to rank with confidence."]}, "run_times": {"this_property": ["Our DFT code, r²SCAN single point with density of states (20 atoms, 13×13×13 k-mesh, 25×25×25 k-mesh for the density of states, spin-polarised): 3.3 min on 16 vCPUs (AMD EPYC)."]}}